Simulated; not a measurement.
{"formula": "Hf3Sn2S8", "space_group": "C2/m", "property": "electric field gradients and quadrupole couplings", "method": {"name": "r²SCAN", "program": "dft", "known_error": "In our tests on 74 crystals, 83 quadrupole couplings of various elements lay typically 10% from the measured ones, and within 25% four times in five, though small ones can be far off."}, "notes": ["The gradients are for atoms at rest. Vzz is the tensor's principal value of largest size. A coupling is the size of eQVzz/h, for the isotope's tabulated quadrupole moment Q (Stone, IAEA, INDC(NDS)-0833, 2021). A site's number counts its element's sites in the structure's order.", "Spin–orbit coupling is left out, which can move the gradients at and beside Hf and Sn. In our tests it moved some heavy elements' by next to nothing, and Bi's in Bi₂Se₃ by over half."], "caution": "Some of these results are doubtful; see the notes after them.", "structure": {"cell": {"a": 14.277, "b": 7.403, "c": 6.442, "beta": 108.07}, "sites": [["Hf", "2a", 0, 0, 0], ["Hf", "4h", 0, 0.2565, 0.5], ["Sn", "4i", 0.2902, 0, 0.8552], ["S", "4i", 0.1021, 0, 0.3994], ["S", "4i", 0.3886, 0, 0.5552], ["S", "8j", 0.1069, 0.2353, 0.8976]], "relaxed_in": "r²SCAN", "starting_structure": "a calculated one from the Alexandria database"}, "values": {"sites": {"Hf1": {"Vzz_1e21_V_per_m2": -2.5, "asymmetry": 0.07, "isotope": "177Hf", "quadrupole_coupling_size_MHz": 204, "highest_NQR_line_MHz": 43.6}, "Hf2": {"Vzz_1e21_V_per_m2": 3.03, "asymmetry": 0.36, "isotope": "177Hf", "quadrupole_coupling_size_MHz": 247, "highest_NQR_line_MHz": 52.2}, "Sn": {"Vzz_1e21_V_per_m2": -6.13, "asymmetry": 0.52}, "S1": {"Vzz_1e21_V_per_m2": -0.8, "asymmetry": 0.86, "Vzz_axis": "at 61° to its shortest bond (to Hf)", "isotope": "33S", "quadrupole_coupling_size_MHz": 1.35, "highest_NQR_line_MHz": 0.751}, "S2": {"Vzz_1e21_V_per_m2": 5.43, "asymmetry": 0.68, "Vzz_axis": "towards a neighbouring Sn", "isotope": "33S", "quadrupole_coupling_size_MHz": 9.11, "highest_NQR_line_MHz": 4.89}, "S3": {"Vzz_1e21_V_per_m2": 5.01, "asymmetry": 0.09, "Vzz_axis": "towards a neighbouring Sn", "isotope": "33S", "quadrupole_coupling_size_MHz": 8.41, "highest_NQR_line_MHz": 4.21}}}, "ground_state": {"method": "r²SCAN", "program": "dft", "energy_above_hull_meV_per_atom": 64, "magnetic_order": "none"}, "notes_on_the_results": {"notes": ["By Löwdin's projections, S1's p orbital along the axis of Vzz holds 1.58 electrons, and the two across it 1.56 each on average; S2's p orbital along the axis of Vzz holds 1.45 electrons, and the two across it 1.62 each on average; S3's p orbital along the axis of Vzz holds 1.47 electrons, and the two across it 1.62 each on average. These counts move charge from anions to cations, so they compare only between sites with like neighbours, and to about 0.03 electron. In our tests an imbalance of under 0.2 electron followed the gradient poorly.", "Where the asymmetry is near 1, Vzz's sign and axis say little.", "The remaining notes are on the crystal's structure and ground state.", "At its size, the gap in r²SCAN is typically 20 to 40% too narrow, by our tests, and can be under half the real one."]}, "run_times": {"this_property": ["r²SCAN single point with electric field gradients (13 atoms, 135 k-points): 29 s on 4 vCPUs (AMD EPYC).", "r²SCAN single point (13 atoms, 135 k-points): 28 s on 4 vCPUs (AMD EPYC).", "Together these used 3.8 vCPU-minutes."]}}